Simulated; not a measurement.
{"formula": "Y2ScPtGa3Ge2", "space_group": "Amm2", "property": "plasma frequency and Fermi velocity", "method": {"name": "r²SCAN", "program": "The DFT code and BoltzTraP2 26.3.1", "known_error": "In our tests on 28 metals, its plasma frequencies missed the measured ones by 13% in the median and were mostly too high, most of all in the magnets Fe and FeSn, at 1.7 and 2.6 times the measured."}, "notes": ["BoltzTraP2 interpolated the bands from 207 irreducible k-points. The sums over the Fermi surface are at 300 K, without spin–orbit coupling. The plasma frequency is Drude's, unscreened. All electrons are taken to have one mean free path λ, which isn't calculated. Correlations that make electrons heavier are left out."], "structure": {"cell": {"a": 4.166, "b": 11.656, "c": 7.08}, "sites": [["Y", "4d", 0, 0.2061, 0], ["Sc", "2a", 0, 0, 0.3773], ["Pt", "2a", 0, 0, 0.7623], ["Ga", "2b", 0.5, 0, 0.0133], ["Ga", "4e", 0.5, 0.1215, 0.6683], ["Ge", "4e", 0.5, 0.1585, 0.2903]], "relaxed_in": "r²SCAN", "starting_structure": "a calculated one from the Open Quantum Materials Database"}, "values": {"plasma_frequency_eV": 3.27, "rms_fermi_velocity_1e5_m_per_s": 4.09, "resistivity_times_mean_free_path_1e-16_ohm_m2": 20.5, "lowest_plasma_frequency_eV": 3.08, "highest_plasma_frequency_eV": 3.58, "resistivity_times_mean_free_path_along_best_axis_1e-16_ohm_m2": 17.8, "resistivity_times_mean_free_path_along_worst_axis_1e-16_ohm_m2": 22.6}, "ground_state": {"method": "r²SCAN", "program": "dft", "energy_above_hull_meV_per_atom": 14, "magnetic_order": "none"}, "notes_on_the_results": {"notes": ["The plasma frequency is 3.58 eV along c, 3.11 along a and 3.08 along b, with a root mean square of 3.27. On their own k-mesh, these sums have 0.47 states per eV and atom at the Fermi level.", "The resistivity times λ is 17.8 × 10⁻¹⁶ Ω m² along c, 21.7 along a and 22.6 along b, with a harmonic mean of 20.5."]}, "run_times": {"this_property": ["r²SCAN single point with band energies (9 atoms, 288 k-points, bands at 80 k-points): 43 s on 4 vCPUs (AMD EPYC).", "r²SCAN single point with band energies, 2 runs (9 atoms, 288 k-points): 14 s (bands at 207 k-points) and 20 s (bands at 320 k-points) on 16 vCPUs (AMD EPYC).", "BoltzTraP2, band interpolation and Boltzmann transport, 2 runs (9 atoms, 5 bands): 6 s (80 irreducible k-points) and 6 s (207 irreducible k-points) on 4 vCPUs (AMD EPYC).", "Together these used 13 vCPU-minutes."]}}